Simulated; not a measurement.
{"molecule": "HfCp2F", "what": "How bis(cyclopentadienyl)fluorohafnium ionises, takes up an electron and breaks into ions, in the gas", "formula": "C10H10FHf", "ligands": {"Cp": "cyclopentadienyl"}, "about": "Each species is calculated as one molecule in vacuum, in its lowest form found. Molecules are chosen to fill series, and some have never been made.", "series": ["The ions of HfFX2, in the gas", "The ions of HfCp2X, in the gas", "The ions of HfCpₙF, in the gas", "The ions of HfCp₃₋ₙFₙ, in the gas", "The ions of HfCp2Fₙ, in the gas", "Ions by the loss of X from HfFX2, in the gas", "Ions by the loss of Cp from HfCp2X, in the gas", "Ions by the loss of Cp from HfCp2Fₙ, in the gas", "Ions by the loss of F from HfFX2, in the gas", "Ions by the loss of X from HfCp2X, in the gas", "Ions by the loss of F from HfCpₙF, in the gas", "Ions by the loss of F from HfCp₃₋ₙFₙ, in the gas"], "method": {"program": "PySCF 2.15.1, with density fitting. Our own code converges most of its orbitals, by direct minimisation, moves the atoms, and does some of its sums in a faster order.", "structures": "Relaxed in ωB97X-D3(BJ) and def2-TZVP (def2-SVP on C and H past 12 atoms), with core potentials beyond Kr, and with diffuse s and p functions for an anion. Differences of its forces gave the harmonic vibrations. Hirshfeld's charges and spins rest on spherical, spin-restricted Hartree–Fock atoms in their ground configurations, with fractional fillings.", "search": "A neutral's shapes, conformers and spins were searched with the learned potential OrbMol-v2, and then with DFT. Each ion was relaxed in its likely spins, first in def2-SVP, from the neutral's structure, from forms that the potential proposed and, with up to 8 atoms, from stretched and bent ones. It's the lowest form that any start reached, even if its bonds changed. Other isomers weren't searched for, and may lie lower.", "energies": "Differences of single points on those structures, with all electrons and scalar relativity (X2C), in x2c-TZVPPall with diffuse s, p and d functions (on H, x2c-TZVPall with a diffuse s). Each electronic state is the lowest found in ωB97X-D3(BJ), and the other methods start from it. Open shells are unrestricted, and so is a singlet where that was found to lower it. The main method is ωB97M-V, whose VV10 term is added after convergence, and B2GP-PLYP is a double hybrid. Each species has the spin that is lowest in ωB97M-V, unless all three other functionals put another lower. PBE0, and r²SCAN more so, tend to spread a hole or an extra electron too widely, which makes such ions too stable. An anion counts only if it holds its electron, in ωB97M-V and at its own structure, since the energy of one that doesn't depends on the basis.", "shared_terms": "Every method's value includes the same spin–orbit shift, from two-component X2C with Boettger's screening, in a split-valence basis, with 30% exact and 70% non-collinear Slater exchange, whose spin part is scaled where a transition metal's spin would otherwise change. In tests that scaling itself lowered a state by up to 0.14 eV (2% of an ionisation energy), and which states had it isn't recorded. The shift can also miss much of a degenerate level's lowering, which matters most in small radicals of heavy metals. Adiabatic values and thresholds are for 0 K, with the same unscaled zero-point energies. Vertical ones have none. An affinity is positive where the anion lies below the neutral.", "neutrals_whose_search_was_refined_in_PBE0-D3(BJ)_in_dft": ["HfCp2F", "Cp"]}, "checks_against_measurements": ["On 24 measured vertical ionisation energies of transition metals' compounds (d⁰ and d¹⁰ halides and oxides, metallocenes and two carbonyls), ωB97M-V is off by a mean of 0.22 eV (2.3%), which passes the limit of 5% that was set beforehand, as do its trends. It had no case like this one, so this counts as unchecked.", "On 23 measured adiabatic ionisation energies of transition metals' compounds (small oxides, carbonyls, Cp compounds and three monofluorides), ωB97M-V is off by a mean of 0.22 eV (2.9%), which passes the limit of 5% that was set beforehand, as do its trends. It had no case like this one, so this counts as unchecked.", "On 36 measured adiabatic electron affinities of transition metals' compounds (mostly oxides and carbonyls, with only two halides), ωB97M-V is off by a mean of 0.20 eV (9.8%), which passes the limit of 12% that was set beforehand, as do its trends. It had no case like this one, so this counts as unchecked.", "On 14 measured vertical detachment energies (two thirds of them of metal halides' closed-shell anions), ωB97M-V is off by a mean of 0.13 eV (2.7%), but that is too few to judge. It gave no value for 1 more. Its mean signed error is -2.0%, and its largest is 0.22 eV. Its differences between related molecules are 17% off, and 5 of the 5 that are clearly not zero have the right sign. The other methods' mean errors are PBE0-D3(BJ) 11.1% on 14, r²SCAN-D4 15.0% on 14, B2GP-PLYP-D3(BJ) 5.4% on 14, CCSD(T) 1.2% on 14.", "On 16 measured thresholds of dissociative ionisation (of halomethanes, three hydrides and three carbonyls), ωB97M-V is off by a mean of 0.25 eV (2.1%), which passes the limit of 3% that was set beforehand, as do its trends. It had no case like this one, so this counts as unchecked.", "Vertical affinities and the other thresholds have no check of their own."], "check_of_the_search": "120 of these molecules, of up to 25 atoms, were drawn at random and calculated again from other starts, with twice the search. Of 63 main-group ones, 59 kept their ionisation energies and adiabatic affinity within 0.05 eV (about 0.5% of an ionisation energy), and in 1 a value changed by over 0.2 eV or only one search found the ion. Of 57 with a transition metal, 54 kept their ionisation energies and adiabatic affinity within 0.05 eV (about 0.5% of an ionisation energy), and in none a value changed by over 0.2 eV or only one search found the ion.", "check_in_a_second_code": "Psi4 1.11 repeated ωB97M-V's single points for 56 small molecules drawn at random, from its own first guess and with no search for the electronic state. Of 99 adiabatic ionisation energies and affinities, 88 agree within 0.02 eV (about 0.2% of an ionisation energy, or 1% of an affinity), and 9 differ by over 0.1 eV. In 8 of those Psi4's total energies are the higher, as they would be if it stopped in a higher state. The median difference is 0.3 meV. ", "doubts": ["Some of these results are doubtful; see the notes after them."], "ionisation": {"vertical_ionisation_energy": {"eV": {"ωB97M-V": 5.83, "PBE0-D3(BJ)": 5.87, "r²SCAN-D4": 5.97, "B2GP-PLYP-D3(BJ)": 5.81}, "agreement": "They agree on its sign, and span 0.16 eV (3% of ωB97M-V's).", "of_which_eV": {"spin–orbit": 0.01}}, "adiabatic_ionisation_energy": {"eV": {"ωB97M-V": 5.78, "PBE0-D3(BJ)": 5.82, "r²SCAN-D4": 5.92, "B2GP-PLYP-D3(BJ)": 5.78}, "agreement": "They agree on its sign, and span 0.14 eV (2% of ωB97M-V's).", "of_which_eV": {"zero-point": 0.03, "spin–orbit": 0.0}}, "the_ion's_relaxation_from_the_neutral's_structure_in_ωB97M-V_eV": -0.07, "the_orbital_that_is_emptied_in_ωB97M-V": {"percent_on": {"Hf 5d": 68, "Hf 6s": 16, "C 2p": 11, "beyond the free atoms' filled and partly filled shells": 4}, "rms_radius_Å": 1.8, "without_that_electron_it_is_a": "singlet"}}, "attachment": {"adiabatic_electron_affinity": {"eV": {"ωB97M-V": 0.12, "PBE0-D3(BJ)": 0.15, "r²SCAN-D4": 0.17, "B2GP-PLYP-D3(BJ)": 0.24}, "agreement": "They agree on its sign, and span 0.12 eV (100% of ωB97M-V's).", "of_which_eV": {"zero-point": 0.1, "spin–orbit": 0.01}}, "anion's_vertical_detachment_energy": {"eV": {"ωB97M-V": 0.21, "PBE0-D3(BJ)": 0.23, "r²SCAN-D4": 0.25, "B2GP-PLYP-D3(BJ)": 0.32}, "agreement": "They agree on its sign, and span 0.11 eV (52% of ωB97M-V's).", "of_which_eV": {"spin–orbit": 0.01}}, "the_extra_electron's_orbital_in_the_relaxed_anion_in_ωB97M-V": {"percent_on": {"Hf 5d": 56, "C 2p": 26, "Hf 6s": 14}, "rms_radius_Å": 2.1, "without_that_electron_it_is_a": "doublet"}, "notes": ["At the neutral's structure, HfCp2F⁻ isn't bound in these calculations, so no vertical affinity is given."]}, "breaking": {"a_threshold_is": "The least energy that an electron has to bring, for two parts at rest in their lowest forms. An ion can appear later than that, since no barrier or rate of breaking is calculated, and attachment happens only at the molecule's resonances, which aren't calculated either. A negative threshold means that the step gives out energy. To break a bond into neutrals or an ion pair, an electron usually has to excite the molecule first, which can take several eV more than the energy given. Only the breaks that are listed were calculated, and another, such as one within a ligand or the loss of H2 or HX, may need less.", "breaks": [{"parts": [{"species": "HfCpF", "name": "(cyclopentadienyl)fluorohafnium", "spins": {"HfCpF": "singlet", "HfCpF⁺": "doublet", "HfCpF⁻": "doublet"}, "in_ωB97M-V_eV": {"adiabatic ionisation energy": 6.53, "adiabatic electron affinity": 0.53}}, {"species": "Cp", "name": "cyclopentadienyl radical", "spins": {"Cp": "doublet", "Cp⁺": "triplet", "Cp⁻": "singlet"}, "in_ωB97M-V_eV": {"adiabatic ionisation energy": 8.32, "adiabatic electron affinity": 1.78}}], "thresholds": [{"bond dissociation energy at 0 K": "HfCp2F → HfCpF + Cp", "eV": {"ωB97M-V": 4.46, "PBE0-D3(BJ)": 4.47, "r²SCAN-D4": 4.46, "B2GP-PLYP-D3(BJ)": 4.67}, "agreement": "They agree on its sign, and span 0.21 eV (5% of ωB97M-V's).", "of_which_eV": {"zero-point": -0.21, "spin–orbit": -0.04}}, {"dissociative ionisation": "e⁻ + HfCp2F → HfCpF⁺ + Cp + 2 e⁻", "eV": {"ωB97M-V": 10.99, "PBE0-D3(BJ)": 10.87, "r²SCAN-D4": 10.87, "B2GP-PLYP-D3(BJ)": 11.11}, "agreement": "They agree on its sign, and span 0.24 eV (2% of ωB97M-V's).", "of_which_eV": {"zero-point": -0.17, "spin–orbit": 0.0}, "dissociation_energy_of_HfCp2F⁺_into_these_in_ωB97M-V_eV": 5.21}, {"dissociative ionisation": "e⁻ + HfCp2F → HfCpF + Cp⁺ + 2 e⁻", "eV": {"ωB97M-V": 12.78, "PBE0-D3(BJ)": 12.71, "r²SCAN-D4": 12.66, "B2GP-PLYP-D3(BJ)": 12.85}, "agreement": "They agree on its sign, and span 0.19 eV (1% of ωB97M-V's).", "of_which_eV": {"zero-point": -0.13, "spin–orbit": -0.04}, "dissociation_energy_of_HfCp2F⁺_into_these_in_ωB97M-V_eV": 7.0}, {"dissociative attachment": "e⁻ + HfCp2F → HfCpF⁻ + Cp", "eV": {"ωB97M-V": 3.94, "PBE0-D3(BJ)": 3.92, "r²SCAN-D4": 3.94, "B2GP-PLYP-D3(BJ)": 4.04}, "agreement": "They agree on its sign, and span 0.12 eV (3% of ωB97M-V's).", "of_which_eV": {"zero-point": -0.24, "spin–orbit": -0.04}, "dissociation_energy_of_HfCp2F⁻_into_these_in_ωB97M-V_eV": 4.06}, {"dissociative attachment": "e⁻ + HfCp2F → HfCpF + Cp⁻", "eV": {"ωB97M-V": 2.68, "PBE0-D3(BJ)": 2.74, "r²SCAN-D4": 2.77, "B2GP-PLYP-D3(BJ)": 2.83}, "agreement": "They agree on its sign, and span 0.15 eV (6% of ωB97M-V's).", "of_which_eV": {"zero-point": -0.2, "spin–orbit": -0.04}, "dissociation_energy_of_HfCp2F⁻_into_these_in_ωB97M-V_eV": 2.8}, {"ion pair": "e⁻ + HfCp2F → HfCpF⁺ + Cp⁻ + e⁻", "eV": {"ωB97M-V": 9.21, "PBE0-D3(BJ)": 9.14, "r²SCAN-D4": 9.18, "B2GP-PLYP-D3(BJ)": 9.27}, "agreement": "They agree on its sign, and span 0.13 eV (1% of ωB97M-V's).", "of_which_eV": {"zero-point": -0.17, "spin–orbit": 0.0}}]}, {"parts": [{"species": "HfCp2", "name": "bis(cyclopentadienyl)hafnium", "spins": {"HfCp2": "triplet", "HfCp2⁺": "doublet", "HfCp2⁻": "quartet"}, "in_ωB97M-V_eV": {"adiabatic ionisation energy": 5.23, "adiabatic electron affinity": 0.09}}, {"species": "F", "name": "fluorine atom", "spins": {"F": "doublet", "F⁺": "triplet", "F⁻": "singlet"}, "in_ωB97M-V_eV": {"adiabatic ionisation energy": 17.43, "adiabatic electron affinity": 3.34}}], "thresholds": [{"bond dissociation energy at 0 K": "HfCp2F → HfCp2 + F", "eV": {"ωB97M-V": 6.89, "PBE0-D3(BJ)": 6.65, "r²SCAN-D4": 6.83, "B2GP-PLYP-D3(BJ)": 6.85}, "agreement": "They agree on its sign, and span 0.24 eV (3% of ωB97M-V's).", "of_which_eV": {"zero-point": -0.09, "spin–orbit": -0.04}}, {"dissociative ionisation": "e⁻ + HfCp2F → HfCp2⁺ + F + 2 e⁻", "eV": {"ωB97M-V": 12.11, "PBE0-D3(BJ)": 11.96, "r²SCAN-D4": 12.23, "B2GP-PLYP-D3(BJ)": 12.14}, "agreement": "They agree on its sign, and span 0.27 eV (2% of ωB97M-V's).", "of_which_eV": {"zero-point": -0.05, "spin–orbit": -0.03}, "dissociation_energy_of_HfCp2F⁺_into_these_in_ωB97M-V_eV": 6.33}, {"dissociative ionisation": "e⁻ + HfCp2F → HfCp2 + F⁺ + 2 e⁻", "eV": {"ωB97M-V": 24.32, "PBE0-D3(BJ)": 24.08, "r²SCAN-D4": 24.36, "B2GP-PLYP-D3(BJ)": 24.22}, "agreement": "They agree on its sign, and span 0.28 eV (1% of ωB97M-V's).", "of_which_eV": {"zero-point": -0.09, "spin–orbit": -0.04}, "dissociation_energy_of_HfCp2F⁺_into_these_in_ωB97M-V_eV": 18.53}, {"dissociative attachment": "e⁻ + HfCp2F → HfCp2⁻ + F", "eV": {"ωB97M-V": 6.79, "PBE0-D3(BJ)": 6.35, "r²SCAN-D4": 6.46, "B2GP-PLYP-D3(BJ)": 6.65}, "agreement": "They agree on its sign, and span 0.44 eV (6% of ωB97M-V's).", "of_which_eV": {"zero-point": -0.16, "spin–orbit": -0.01}, "dissociation_energy_of_HfCp2F⁻_into_these_in_ωB97M-V_eV": 6.91}, {"dissociative attachment": "e⁻ + HfCp2F → HfCp2 + F⁻", "eV": {"ωB97M-V": 3.55, "PBE0-D3(BJ)": 3.43, "r²SCAN-D4": 3.55, "B2GP-PLYP-D3(BJ)": 3.49}, "agreement": "They agree on its sign, and span 0.12 eV (3% of ωB97M-V's).", "of_which_eV": {"zero-point": -0.09, "spin–orbit": -0.04}, "dissociation_energy_of_HfCp2F⁻_into_these_in_ωB97M-V_eV": 3.67}, {"ion pair": "e⁻ + HfCp2F → HfCp2⁺ + F⁻ + e⁻", "eV": {"ωB97M-V": 8.78, "PBE0-D3(BJ)": 8.74, "r²SCAN-D4": 8.94, "B2GP-PLYP-D3(BJ)": 8.78}, "agreement": "They agree on its sign, and span 0.20 eV (2% of ωB97M-V's).", "of_which_eV": {"zero-point": -0.05, "spin–orbit": -0.03}}]}], "notes": ["In ωB97M-V the lowest dissociative ionisation here is e⁻ + HfCp2F → HfCpF⁺ + Cp + 2 e⁻, at 10.99 eV. It's the lowest in the other methods too.", "In ωB97M-V the lowest dissociative attachment here is e⁻ + HfCp2F → HfCpF + Cp⁻, at 2.68 eV. It's the lowest in the other methods too."]}, "structures": [{"species": "HfCp2F", "spin": "doublet", "⟨S²⟩_in_ωB97M-V": 0.75, "in_ωB97X-D3(BJ)": {"parts": [{"part": "Hf", "count": 1, "Hirshfeld_charge_e": 0.44, "Hirshfeld_spin": 0.75}, {"part": "Cp", "count": 2, "distances_Å": {"Hf–C": [2.457, 2.475, 2.493, 2.499, 2.504]}, "Hirshfeld_charge_e": -0.06, "Hirshfeld_spin": 0.12}, {"part": "F", "count": 1, "distances_Å": {"Hf–F": 1.953}, "Hirshfeld_charge_e": -0.32, "Hirshfeld_spin": 0.01}], "angles_degrees": {"Cp–Hf–Cp": [135], "Cp–Hf–F": [113]}, "zero_point_energy_eV": 4.669, "atoms_Å": "Hf 0.000 0.000 0.000; C 0.701 2.370 -0.128; C 1.551 1.675 -1.017; C 2.362 0.792 -0.253; C 2.016 0.956 1.111; C 0.967 1.915 1.198; H -0.066 3.090 -0.414; H 1.570 1.782 -2.102; H 3.125 0.121 -0.649; H 2.465 0.428 1.952; H 0.511 2.291 2.113; C -1.019 -2.255 -0.126; C -1.311 -1.779 1.172; C -0.086 -1.648 1.881; C 0.961 -2.060 1.018; C 0.394 -2.413 -0.240; H -1.746 -2.417 -0.922; H -2.301 -1.531 1.556; H 0.024 -1.308 2.911; H 2.021 -2.088 1.267; H 0.931 -2.810 -1.101; F -1.524 0.571 -1.079"}}, {"species": "HfCp2F⁺", "spin": "singlet", "spins_relaxed": ["singlet", "triplet"], "starts_relaxed": {"by the learned potential": 52, "by DFT": 4}, "in_ωB97X-D3(BJ)": {"parts": [{"part": "Hf", "count": 1, "Hirshfeld_charge_e": 0.8}, {"part": "Cp", "count": 2, "distances_Å": {"Hf–C": [2.45, 2.451, 2.452, 2.462, 2.476]}, "Hirshfeld_charge_e": 0.23}, {"part": "F", "count": 1, "distances_Å": {"Hf–F": 1.912}, "Hirshfeld_charge_e": -0.26}], "angles_degrees": {"Cp–Hf–Cp": [135], "Cp–Hf–F": [112]}, "zero_point_energy_eV": 4.702, "atoms_Å": "Hf 0.000 0.000 0.000; C 0.658 2.370 -0.109; C 1.497 1.665 -1.000; C 2.313 0.774 -0.234; C 1.984 0.953 1.134; C 0.938 1.912 1.213; H -0.099 3.103 -0.389; H 1.516 1.782 -2.086; H 3.092 0.118 -0.627; H 2.443 0.439 1.979; H 0.470 2.276 2.130; C -1.051 -2.224 -0.128; C -1.329 -1.705 1.157; C -0.093 -1.585 1.866; C 0.943 -2.051 1.015; C 0.358 -2.415 -0.228; H -1.784 -2.407 -0.915; H -2.318 -1.440 1.538; H 0.025 -1.250 2.898; H 2.002 -2.112 1.264; H 0.890 -2.821 -1.092; F -1.481 0.556 -1.075"}}, {"species": "HfCp2F⁻", "spin": "singlet", "spins_relaxed": ["singlet", "triplet"], "electronic_energies_of_other_low_spins_over_this_one_eV": {"triplet": {"ωB97M-V": 0.44, "PBE0-D3(BJ)": 0.29, "r²SCAN-D4": 0.23, "B2GP-PLYP-D3(BJ)": 0.78}}, "starts_relaxed": {"by the learned potential": 52, "by DFT": 5}, "in_ωB97X-D3(BJ)": {"parts": [{"part": "Hf", "count": 1, "Hirshfeld_charge_e": 0.3}, {"part": "Cp", "count": 2, "distances_Å": {"Hf–C": [2.404, 2.433, 2.433, 2.533, 2.533]}, "Hirshfeld_charge_e": -0.47}, {"part": "F", "count": 1, "distances_Å": {"Hf–F": 2.012}, "Hirshfeld_charge_e": -0.35}], "angles_degrees": {"Cp–Hf–Cp": [138], "Cp–Hf–F": [111]}, "zero_point_energy_eV": 4.564, "atoms_Å": "Hf 0.000 0.000 0.000; C 0.729 2.425 0.055; C 1.334 1.864 -1.078; C 2.198 0.797 -0.673; C 2.146 0.764 0.768; C 1.184 1.737 1.224; H -0.056 3.183 0.037; H 1.089 2.117 -2.111; H 2.896 0.261 -1.315; H 2.758 0.132 1.408; H 0.988 2.028 2.255; C -0.908 -2.357 -0.181; C -1.513 -1.795 0.951; C -0.503 -1.437 1.899; C 0.752 -1.860 1.326; C 0.511 -2.379 0.002; H -1.427 -2.622 -1.105; H -2.574 -1.556 1.043; H -0.674 -1.098 2.919; H 1.718 -1.824 1.825; H 1.233 -2.870 -0.649; F -1.558 0.590 -1.128"}}], "notes_on_the_results": {"doubts": ["In ωB97M-V, HfCpF is a mixture of spins (⟨S²⟩ is 0.41, against 0.00 for a pure singlet), and no energy is corrected for that.", "The singlet of HfCp2 lies too close to its triplet to be sure of its spin."]}, "run_times": ["ωB97X-D3(BJ) relaxations of a neutral species, with its vibrations, and its single points in four functionals and with spin–orbit coupling, and its ions at that structure, its Hartree–Fock orbitals and its dipole in small fields, in PySCF, 2 runs (21 to 22 atoms): 2,170 to 3,549 s each on 16 vCPUs (Intel Xeon).", "search over the ions' shapes, conformers and spins, with the learned potential OrbMol-v2, 4 runs (10 to 22 atoms): 28 to 241 s each on 4 vCPUs (AMD EPYC, Intel Xeon).", "ωB97X-D3(BJ) relaxations of a cation, with its vibrations, and its single points in four functionals and with spin–orbit coupling, in PySCF, 2 runs (21 to 22 atoms): 1,390 to 1,810 s each on 16 vCPUs (AMD EPYC).", "ωB97X-D3(BJ) relaxations of an anion, with its vibrations, and its single points in four functionals and with spin–orbit coupling, in PySCF, 2 runs (21 to 22 atoms): 3,154 to 3,196 s each on 16 vCPUs (AMD EPYC).", "search over shapes, conformers and spins, with the learned potential OrbMol-v2, 2 runs (12 to 21 atoms): 38 to 231 s each on 4 vCPUs (AMD EPYC).", "ωB97X-D3(BJ) relaxations of a neutral species, with its vibrations, and its single points in four functionals and with spin–orbit coupling, and its ions at that structure, its Hartree–Fock orbitals and its dipole in small fields, in PySCF (12 atoms): 2,050 s on 8 vCPUs (AMD EPYC).", "ωB97X-D3(BJ) relaxations of a cation, with its vibrations, and its single points in four functionals and with spin–orbit coupling, in PySCF (12 atoms): 1,388 s on 8 vCPUs (AMD EPYC).", "ωB97X-D3(BJ) relaxations of an anion, with its vibrations, and its single points in four functionals and with spin–orbit coupling, in PySCF (12 atoms): 2,509 s on 8 vCPUs (AMD EPYC).", "ωB97X-D3(BJ) relaxations of a neutral species, with its vibrations, and its single points in four functionals and with spin–orbit coupling, and its ions at that structure, its Hartree–Fock orbitals and its dipole in small fields, in PySCF, 2 runs (1 to 10 atoms): 14 to 519 s each on 4 vCPUs (AMD EPYC).", "ωB97X-D3(BJ) relaxations of a cation, with its vibrations, and its single points in four functionals and with spin–orbit coupling, in PySCF, 2 runs (1 to 10 atoms): 10 to 537 s each on 4 vCPUs (AMD EPYC).", "ωB97X-D3(BJ) relaxations of an anion, with its vibrations, and its single points in four functionals and with spin–orbit coupling, in PySCF, 2 runs (1 to 10 atoms): 13 to 441 s each on 4 vCPUs (AMD EPYC)."]}